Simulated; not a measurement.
{"material": "amorphous SiO₂/largely crystalline HfO₂ with an oxide layer of 75% B and 25% Ce", "family": "dipole layers between amorphous silica and largely crystalline hafnia", "design": {"dopant": "B", "codopant": "Ce", "share": 25}, "added_cations_1e14_per_cm2": {"B": 5.44, "Ce": 1.81}, "method": "Learned potentials made this structure. NEP89 quenched the two films, and PET-MAD relaxed them, and then, with every mass set to 25 u, melted the middle of the stack at 5000 K, held it at 3200 K for 4.5 ps, cooled it to 1400 K in 9 ps and then to 100 K, and relaxed it. r²SCAN at 500 eV (PAW, Γ point, dipole correction) then relaxed it for up to 12 steps, towards 0.12 eV/Å. Atoms tagged 0 stayed where the potentials put them, and those tagged 2 moved as one body. The undoped stacks' and crystalline oxides' values were calculated beforehand in the DFT code, with the same PAW files. A threshold shift is the vacuum step of a blank, which is the same stack with a layer of HfO₂, less this stack's.", "check_against_measurements": "This method missed its check: for six elements, differences between mean shifts were 0.32 V off, where 0.25 was allowed and predicting no change gives 0.44. That supports a large change's direction, and not its size. The other quantities are unchecked. No measured shift was compared for B. No measured shift was compared for Ce.", "limits": "There is no silicon channel, gate metal or fixed charge, and the layer was put at the interface by hand. The potentials have no explicit long-range electrostatics. PET-MAD's energies favour large dipoles more than r²SCAN's do, so it probably exaggerates differences between layers. The slab's free faces can set its gap. The melt's height is fixed by an assumed volume for each oxide, which the added thickness mostly repeats.", "note": "This is one small glass. Its step scatters from glass to glass by 0.6 to 1.2 V, depending on the layer, so only the mean of many is a prediction. A state's shares are as the DFT code divides it among the atoms, and another division would give other shares.", "zero_of_the_shifts": "The blank only adds HfO₂ to HfO₂, which should shift nothing, yet its vacuum step lies 0.26 ± 0.05 V from that of the stack with no layer, for an unknown cause. So the zero of these shifts is unsure by about that much, and those from the blank were mostly more negative than the measured ones.", "threshold_shift_of_all_cells_V": {"mean": -0.508, "standard_error": 0.073, "cells": 122, "mean_from_the_stack_with_no_layer": -0.241}, "r2SCAN": {"vacuum_step_hafnia_less_silica_eV": -1.358, "slab_gap_eV": 1.383, "highest_filled_state_shares": {"O": 0.96, "Si": 0.0, "Hf": 0.04, "B": 0.0, "Ce": 0.0}, "lowest_empty_state_shares": {"O": 0.05, "Si": 0.0, "Hf": 0.0, "B": 0.0, "Ce": 0.95}, "threshold_shift_V": -0.586, "largest_force_left_eV_per_angstrom": 0.088, "dopants": {"B": {"effective_coordination_number": 2.94, "oxygen_bond_angstrom": 1.37, "share_of_its_oxygens_on_Si": 0.24, "share_of_its_oxygens_on_Hf": 0.71}, "Ce": {"effective_coordination_number": 4.26, "oxygen_bond_angstrom": 2.194, "share_of_its_oxygens_on_Si": 0.33, "share_of_its_oxygens_on_Hf": 0.44}}, "Si_O_Si_bridges": 43, "oxygens_on_one_Si": 10, "O_O_bonds": 0}, "structure_from_the_learned_potentials": {"cell_angstrom": [10.5, 10.5, 29.0], "elements": "O O O O O Si Si O Si Si Si Si O O O O O O Si O O O Si O Si Si O Si Si O O O O O O Si O O O O Si O O O O Si Si Si O O O Si Si Si O O O O O O O Si O O O Si O O Si Si O O Hf Hf O Hf Hf O Hf O O O O O Hf O O O O Hf O O Hf Hf Hf Hf Hf O Hf O O Hf Hf O O O O O O O O Hf O O Hf O Hf O O O O O Hf O O Hf O O O O O Hf O O O O Hf O Hf O O O Hf O B O B O B O Ce B O O B O O Ce O B O O O O O", "tags": "111000101010110100111100010011000101110011101011010100111101110001110000212121122211121111122121111122212111222222222221211111122122211121121222111111111111111111111", "positions_angstrom": [[7.468, 0.722, 9.954], [2.045, 4.957, 10.63], [5.955, 9.891, 13.878], [3.056, 2.138, 5.328], [9.836, 2.84, 7.62], [6.588, 8.017, 8.577], [9.066, 8.222, 14.113], [6.633, 6.939, 7.373], [2.956, 8.224, 9.449], [5.746, 5.693, 6.885], [6.702, 1.903, 10.806], [9.728, 3.36, 6.066], [9.673, 9.824, 10.382], [6.236, 9.421, 19.888], [7.892, 8.933, 8.422], [1.978, 2.604, 12.111], [4.562, 0.267, 6.495], [6.863, 2.815, 7.56], [5.449, 7.718, 11.213], [3.636, 4.403, 12.632], [7.615, 3.098, 11.41], [6.341, 7.232, 9.952], [1.737, 2.535, 6.161], [1.404, 1.349, 7.237], [3.181, 6.99, 6.74], [1.0, 6.077, 10.031], [0.522, 5.616, 8.569], [4.098, 9.515, 7.361], [0.125, 0.534, 10.961], [3.664, 0.722, 13.159], [2.936, 9.624, 8.513], [5.341, 8.984, 8.25], [10.031, 4.957, 6.191], [1.548, 0.082, 11.627], [1.696, 6.51, 6.339], [2.14, 1.112, 12.771], [4.054, 8.337, 10.654], [5.157, 6.525, 12.233], [3.284, 7.019, 8.375], [5.412, 4.876, 8.246], [5.241, 0.869, 13.526], [0.475, 1.582, 9.756], [9.937, 7.187, 13.237], [1.871, 3.975, 6.93], [2.378, 1.843, 19.579], [6.883, 3.196, 5.966], [7.655, 3.729, 12.921], [2.129, 4.21, 12.083], [3.531, 8.483, 6.239], [8.76, 4.902, 12.904], [0.426, 2.668, 5.205], [4.862, 5.272, 13.186], [5.512, 3.273, 8.36], [0.095, 1.511, 8.193], [10.174, 6.02, 10.95], [5.976, 1.297, 12.14], [1.578, 7.621, 10.081], [0.95, 4.948, 12.969], [6.562, 4.777, 5.836], [6.505, 8.74, 11.91], [9.764, 1.268, 12.116], [8.553, 10.194, 9.239], [9.449, 0.382, 8.095], [4.343, 6.039, 6.16], [8.344, 2.953, 5.358], [10.072, 5.737, 12.536], [5.606, 2.637, 9.843], [8.291, 9.495, 13.303], [0.892, 5.282, 7.031], [4.426, 1.811, 6.118], [4.299, 2.592, 7.541], [5.72, 2.302, 5.27], [7.389, 1.796, 23.365], [0.656, 2.891, 19.694], [2.136, 0.652, 23.784], [9.659, 5.622, 18.491], [3.888, 1.803, 23.364], [5.455, 7.619, 16.591], [0.341, 8.329, 19.69], [2.133, 5.906, 23.792], [0.386, 3.056, 21.786], [9.136, 8.346, 23.733], [3.514, 8.182, 14.352], [6.247, 0.072, 17.722], [3.88, 3.649, 19.514], [5.641, 0.652, 23.788], [5.695, 4.394, 20.209], [8.109, 2.59, 13.981], [5.372, 2.191, 19.075], [7.197, 3.111, 19.541], [0.878, 6.85, 18.437], [0.384, 5.581, 21.977], [3.884, 7.056, 23.362], [0.702, 7.917, 16.582], [9.137, 9.714, 22.255], [5.162, 1.998, 17.001], [7.562, 7.687, 19.785], [7.14, 3.174, 17.416], [7.372, 6.918, 16.581], [5.352, 3.948, 16.151], [9.134, 5.904, 23.795], [0.385, 1.799, 23.365], [5.637, 9.717, 22.259], [4.239, 9.809, 18.745], [5.636, 5.908, 23.791], [0.23, 1.355, 18.229], [9.04, 9.366, 20.115], [1.984, 4.3, 20.166], [7.388, 0.331, 21.967], [5.635, 3.094, 23.739], [9.137, 3.091, 23.747], [2.135, 9.72, 22.256], [2.133, 8.347, 23.728], [0.385, 8.307, 21.775], [7.387, 7.053, 23.364], [0.385, 0.334, 21.969], [9.136, 4.463, 22.272], [7.395, 3.054, 21.786], [5.632, 8.348, 23.734], [2.248, 9.134, 17.001], [3.887, 8.308, 21.776], [7.764, 8.461, 17.956], [8.468, 10.349, 18.32], [10.144, 8.932, 15.091], [5.42, 1.536, 14.966], [2.463, 0.146, 18.433], [6.185, 4.368, 13.306], [7.391, 8.303, 21.778], [3.885, 5.58, 21.979], [9.068, 0.807, 16.597], [3.889, 0.334, 21.971], [5.636, 4.468, 22.269], [2.138, 3.094, 23.739], [7.562, 5.993, 18.557], [3.826, 5.376, 18.402], [7.421, 5.047, 15.933], [0.384, 7.055, 23.361], [3.513, 3.068, 17.551], [3.521, 4.887, 16.592], [9.135, 0.647, 23.785], [10.331, 9.234, 17.944], [7.388, 5.58, 21.978], [2.133, 4.467, 22.268], [3.888, 3.056, 21.782], [6.906, 9.339, 13.046], [1.869, 9.569, 20.05], [6.694, 4.096, 16.484], [9.206, 4.032, 19.904], [0.797, 3.609, 16.608], [9.386, 6.852, 20.076], [9.581, 1.07, 14.188], [10.101, 1.584, 17.035], [8.162, 1.413, 19.449], [7.76, 7.585, 14.764], [3.296, 6.968, 14.834], [1.765, 4.131, 15.905], [0.424, 4.031, 17.902], [4.387, 9.292, 16.053], [3.611, 0.718, 16.746], [5.576, 9.973, 18.821], [9.526, 6.614, 16.72], [2.374, 6.675, 15.816], [1.192, 0.999, 14.076], [4.196, 5.856, 14.611], [0.01, 2.547, 16.136]]}, "structure_after_r2SCAN": {"cell_angstrom": [10.5, 10.5, 29.0], "elements": "O O O O O Si Si O Si Si Si Si O O O O O O Si O O O Si O Si Si O Si Si O O O O O O Si O O O O Si O O O O Si Si Si O O O Si Si Si O O O O O O O Si O O O Si O O Si Si O O Hf Hf O Hf Hf O Hf O O O O O Hf O O O O Hf O O Hf Hf Hf Hf Hf O Hf O O Hf Hf O O O O O O O O Hf O O Hf O Hf O O O O O Hf O O Hf O O O O O Hf O O O O Hf O Hf O O O Hf O B O B O B O Ce B O O B O O Ce O B O O O O O", "tags": "111000101010110100111100010011000101110011101011010100111101110001110000212121122211121111122121111122212111222222222221211111122122211121121222111111111111111111111", "positions_angstrom": [[7.457, 0.744, 9.959], [1.957, 5.027, 10.662], [5.927, 10.006, 13.917], [3.056, 2.138, 5.328], [9.836, 2.84, 7.62], [6.588, 8.017, 8.577], [8.987, 8.332, 14.076], [6.633, 6.939, 7.373], [2.926, 8.227, 9.434], [5.746, 5.693, 6.885], [6.68, 1.926, 10.806], [9.728, 3.36, 6.066], [9.655, 9.857, 10.398], [6.13, 9.554, 19.843], [7.892, 8.933, 8.422], [1.914, 2.674, 12.125], [4.562, 0.267, 6.495], [6.863, 2.815, 7.56], [5.408, 7.753, 11.213], [3.499, 4.522, 12.682], [7.565, 3.15, 11.398], [6.336, 7.271, 9.974], [1.737, 2.535, 6.161], [1.404, 1.349, 7.237], [3.181, 6.99, 6.74], [0.931, 6.132, 10.027], [0.522, 5.616, 8.569], [4.098, 9.515, 7.361], [0.095, 0.575, 10.971], [3.624, 0.817, 13.162], [2.936, 9.624, 8.513], [5.341, 8.984, 8.25], [10.031, 4.957, 6.191], [1.508, 0.139, 11.66], [1.696, 6.51, 6.339], [2.092, 1.188, 12.787], [4.007, 8.33, 10.647], [5.14, 6.556, 12.23], [3.284, 7.019, 8.375], [5.412, 4.876, 8.246], [5.198, 0.964, 13.538], [0.469, 1.597, 9.755], [9.852, 7.269, 13.229], [1.871, 3.975, 6.93], [2.27, 1.988, 19.558], [6.883, 3.196, 5.966], [7.56, 3.814, 12.896], [2.012, 4.284, 12.109], [3.531, 8.483, 6.239], [8.583, 5.057, 12.836], [0.426, 2.668, 5.205], [4.776, 5.336, 13.194], [5.512, 3.273, 8.36], [0.095, 1.511, 8.193], [10.085, 6.123, 10.919], [5.948, 1.34, 12.143], [1.526, 7.663, 10.041], [0.777, 4.974, 12.953], [6.562, 4.777, 5.836], [6.382, 8.827, 11.934], [9.724, 1.33, 12.108], [8.541, 10.206, 9.241], [9.449, 0.382, 8.095], [4.343, 6.039, 6.16], [8.344, 2.953, 5.358], [9.944, 5.827, 12.501], [5.579, 2.638, 9.84], [8.223, 9.588, 13.247], [0.892, 5.282, 7.031], [4.426, 1.811, 6.118], [4.299, 2.592, 7.541], [5.72, 2.302, 5.27], [7.258, 1.931, 23.344], [0.532, 3.014, 19.684], [2.005, 0.788, 23.763], [9.556, 5.761, 18.48], [3.758, 1.938, 23.343], [5.334, 7.708, 16.582], [0.223, 8.462, 19.675], [2.002, 6.041, 23.771], [0.255, 3.191, 21.764], [9.005, 8.481, 23.712], [3.489, 8.304, 14.314], [6.136, 0.207, 17.695], [3.757, 3.792, 19.497], [5.51, 0.788, 23.766], [5.576, 4.528, 20.189], [8.083, 2.716, 13.967], [5.266, 2.327, 19.058], [7.089, 3.25, 19.529], [0.78, 6.984, 18.422], [0.253, 5.717, 21.956], [3.753, 7.191, 23.341], [0.598, 8.044, 16.574], [9.006, 9.849, 22.234], [5.064, 2.141, 16.992], [7.428, 7.81, 19.767], [7.079, 3.311, 17.405], [7.27, 7.048, 16.559], [5.269, 4.09, 16.173], [9.003, 6.039, 23.774], [0.254, 1.934, 23.344], [5.507, 9.852, 22.238], [4.125, 9.893, 18.693], [5.505, 6.044, 23.77], [0.145, 1.471, 18.203], [8.921, 9.51, 20.092], [1.845, 4.428, 20.137], [7.258, 0.466, 21.946], [5.505, 3.23, 23.718], [9.006, 3.226, 23.726], [2.004, 9.855, 22.234], [2.002, 8.482, 23.707], [0.254, 8.443, 21.754], [7.256, 7.188, 23.343], [0.254, 0.47, 21.948], [9.005, 4.598, 22.251], [7.265, 3.189, 21.765], [5.501, 8.484, 23.713], [2.119, 9.317, 16.959], [3.756, 8.443, 21.754], [7.641, 8.589, 17.936], [8.352, 10.473, 18.309], [10.063, 9.052, 15.05], [5.356, 1.673, 14.96], [2.353, 0.293, 18.426], [6.061, 4.37, 13.297], [7.26, 8.438, 21.756], [3.754, 5.716, 21.958], [8.989, 0.915, 16.574], [3.759, 0.469, 21.95], [5.505, 4.604, 22.248], [2.007, 3.229, 23.718], [7.458, 6.115, 18.525], [3.718, 5.531, 18.403], [7.335, 5.18, 15.905], [0.253, 7.19, 23.34], [3.396, 3.216, 17.528], [3.434, 5.039, 16.596], [9.004, 0.783, 23.764], [10.21, 9.345, 17.917], [7.257, 5.715, 21.957], [2.002, 4.602, 22.247], [3.757, 3.191, 21.761], [6.829, 9.432, 13.047], [1.744, 9.716, 20.023], [6.622, 4.226, 16.473], [9.093, 4.189, 19.908], [0.685, 3.744, 16.592], [9.258, 7.006, 20.042], [9.528, 1.162, 14.183], [10.023, 1.693, 17.006], [8.078, 1.564, 19.414], [7.674, 7.731, 14.753], [3.269, 7.101, 14.822], [1.643, 4.318, 15.912], [0.274, 4.141, 17.88], [4.256, 9.408, 16.082], [3.522, 0.865, 16.75], [5.46, 10.093, 18.777], [9.426, 6.755, 16.707], [2.35, 6.854, 15.826], [1.144, 1.087, 14.095], [4.141, 5.972, 14.609], [-0.057, 2.652, 16.109]]}, "run_times": ["melt and quench of 2 cells with the learned potential PET-MAD, 64 runs (165 atoms): 2,127 to 4,550 s each on 4 vCPUs (AMD EPYC, Intel Xeon).", "r²SCAN relaxation, 126 runs (165 atoms): 375 to 9,217 s each on 16 vCPUs (AMD EPYC, Intel Xeon).", "HSE06 single point, 3 runs (165 atoms): 893 to 955 s each on 16 vCPUs (Intel Xeon).", "r²SCAN relaxation, with no result as it passed its time limit: 21,604 s on 16 vCPUs (Intel Xeon)."]}